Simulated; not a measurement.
{"formula": "Nb2Cr", "space_group": "I4/mmm", "property": "magnetic ground state among collinear orders", "method": {"name": "r²SCAN", "program": "dft", "known_error": "On metals of V to Ni other than oxides and halides in our tests, it told rightly whether a magnet has a net moment or is an antiferromagnet in 82 of 96, made strong magnets' net moments 14% too large on average, and gave moments to 13 of 22 that have no magnetic order. Its competing phases and elements may have used any of our builds. Put on one zero, their energies agreed within 0.13 meV per atom in nine of ten, but about one magnetic run in fifty ended in another state."}, "notes": ["The moments are spins alone, and a site's is that within a sphere whose radius is about 0.4 of its atom's shortest bond.", "Moments that are too large can reverse the polarisation's sign, as they do in iron.", "r²SCAN puts the magnetic metals Cr, Fe and Co too low in energy beside many of their compounds, so one that has been made can seem unstable, most of all where that element is among its competing phases.", "In our tests r²SCAN made most magnetic metals' net moments too large, a few by over half. A weak moment can be several times too large, and even a large one may not be real."], "caution": "Some of these results are doubtful; see the notes after them.", "structure": {"cell": {"a": 3.13, "c": 9.735}, "sites": [["Nb", "4e", 0, 0, 0.3443], ["Cr", "2a", 0, 0, 0]], "relaxed_in": "r²SCAN", "starting_structure": "a guess, made by putting other elements into a known structure and scaling its cell"}, "values": {"magnetic_order": "ferromagnetic", "kind_of_order_is_decided_in_this_method": true, "net_moment_μB_per_formula_unit": 0.32, "magnetisation_T": 0.078, "site_moments_μB": {"Nb": -0.13, "Cr": 0.63}, "spin_polarisation_at_fermi_level_percent": -34, "list_of_orders": [{"order": "parallel spins", "energy_meV_per_magnetic_atom": 0}, {"order": "no moments", "energy_meV_per_magnetic_atom": 8.6}, {"order": "spins opposed in all of the Cr–Cr pairs at 5.35 Å (0.4 μB on Cr)", "energy_meV_per_magnetic_atom": 9.9}]}, "ground_state": {"method": "r²SCAN", "program": "dft", "energy_above_hull_meV_per_atom": 141}, "notes_on_the_results": {"notes": ["By their coarse meshes of k-points, the list's energies can be several meV off.", "The polarisation is averaged over about 0.1 eV, and is negative since it favours the minority spin.", "DFT often gives a metal weak moments that the real one lacks, so this one's may not be real.", "This is the lowest state found from 12 collinear starts. The list's distances and energies, per Cr, are from rougher runs with fewer k-points, on the structure relaxed from parallel spins. With the two compared states relaxed and with the full k-points, the best other state lies 5.9 meV per Cr higher."]}}